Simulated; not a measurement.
{"formula": "C20H20CoN2O8", "space_group": "P-1", "property": "effective masses", "method": {"name": "r²SCAN+rVV10 without spin–orbit coupling or phonons, as the bare bands' conductivity masses, averaged over each edge's carriers at 300 K", "program": "The DFT code and BoltzTraP2 26.3.1", "known_error": "We have no test on magnets or on bands as narrow as its electrons' and holes', whose masses depend strongly on the functional, and whose real carriers often hop as small polarons."}, "notes": ["A carrier's mass is the harmonic mean over directions.", "The distance to the next band is the least at one k-point, among the states within 0.1 eV of the edge.", "The moments are held in their order, which a real crystal may have lost at 300 K. Another order, even of nearly the same energy, can halve or double a heavy mass.", "Values are capped at 50 mₑ. A heavier mass is only rough, and the interpolation's noise can make it far too light.", "The remaining notes are on the crystal's structure and ground state.", "Without a U, the gap in r²SCAN+rVV10 of a compound with moments on an open d shell can be several times too narrow.", "r²SCAN+rVV10 can choose the wrong magnetic order, or give one to a crystal that really has none."], "caution": "Some of these results are doubtful; see the notes after them.", "structure": {"cell": {"a": 5.604, "b": 7.963, "c": 10.545, "alpha": 105.79, "beta": 96.35, "gamma": 98.38}, "sites": [["N", "2i", 0.0036, 0.1942, 0.1842], ["H", "2i", 0.1299, 0.7733, 0.3893], ["H", "2i", 0.1309, 0.9891, 0.6071], ["H", "2i", 0.2375, 0.5589, 0.2482], ["H", "2i", 0.2563, 0.2398, 0.945], ["H", "2i", 0.3188, 0.7344, 0.8786], ["H", "2i", 0.3305, 0.5173, 0.6673], ["H", "2i", 0.3267, 0.1441, 0.2674], ["H", "2i", 0.3406, 0.3512, 0.4884], ["H", "2i", 0.3846, 0.5436, 0.1064], ["H", "2i", 0.4511, 0.111, 0.9289], ["Co", "1a", 0, 0, 0], ["C", "2i", 0.0019, 0.4372, 0.4343], ["C", "2i", 0.1274, 0.7184, 0.1249], ["C", "2i", 0.1752, 0.7115, 0.795], ["C", "2i", 0.1818, 0.5903, 0.6739], ["C", "2i", 0.184, 0.2218, 0.2866], ["C", "2i", 0.1898, 0.3397, 0.4111], ["C", "2i", 0.2935, 0.8706, 0.4371], ["C", "2i", 0.2925, 0.9925, 0.5595], ["C", "2i", 0.3204, 0.6351, 0.1873], ["C", "2i", 0.5035, 0.8773, 0.3773], ["O", "2i", 0.0886, 0.36, 0.8964], ["O", "2i", 0.2055, 0.8607, 0.0975], ["O", "2i", 0.3257, 0.1493, 0.9815], ["O", "2i", 0.4698, 0.2399, 0.7394]], "relaxed_in": "r²SCAN+rVV10", "starting_structure": "a measured one from the Crystallography Open Database"}, "values": {"electron_mass_mₑ": 3.6, "electron_masses_by_direction_mₑ": {"at 9° from a": 1.8, "at 7° from [111]": 3.7, "at 16° from [01−1]": "over 50"}, "electron_mass_within_layers_mₑ": 3.9, "electron_density_of_states_mass_mₑ": 5.0, "effective_density_of_conduction_states_at_300_K_per_cm3": 2.8e+20, "distance_to_the_next_conduction_band_of_its_spin_eV": 0.11, "hole_mass_mₑ": "over 50", "hole_masses_by_direction_mₑ": {"at 17° from the normal to the bc plane": "over 50", "at 14° from [10−1]": "over 50", "along b": "over 50"}, "hole_mass_within_layers_mₑ": "over 50", "hole_density_of_states_mass_mₑ": 17, "effective_density_of_valence_states_at_300_K_per_cm3": 1.7e+21, "distance_to_the_next_valence_band_of_its_spin_eV": 0.12}, "ground_state": {"method": "r²SCAN+rVV10", "program": "dft", "energy_above_hull_meV_per_atom": 193, "magnetic_order": "antiferromagnetic"}, "notes_on_the_results": {"notes": ["Electrons: 1.81 mₑ at 9° from a, 3.71 at 7° from [111] and 120 at 16° from [01−1], with a harmonic mean of 3.61. Within the layers the mass runs from 2.98 mₑ at 21° from [1−1−1] to 5.53 at 10° from [101], with a harmonic mean of 3.87. Their density-of-states mass, with all bands and valleys, is 5.01 mₑ. At the edge's own wavevector, the next band of its spin lies 0.29 eV higher. Among the states within 0.1 eV of the edge, that vertical distance falls to about 0.11 eV.", "Holes: 590 mₑ at 17° from the normal to the bc plane, 640 at 14° from [10−1] and 3000 along b, with a harmonic mean of 840. Within the layers the mass runs from 620 mₑ at 10° from the normal to the ab plane to 1400 at 7° from [1−10], with a harmonic mean of 860. Their density-of-states mass, with all bands and valleys, is 16.9 mₑ. At the edge's own wavevector, the next band of its spin lies 0.12 eV lower. Among the states within 0.1 eV of the edge, that vertical distance is no smaller.", "The gap of these bands, 1.32 eV, is well under HSE06's, 2.63, but HSE06 can overstate the gaps of such compounds, so either may be the nearer.", "The magnetic cell is twice as large as the crystal's primitive cell. That folds the bands, so the next band can be the same one, brought from another wavevector.", "The remaining notes are on the crystal's structure and ground state.", "Its volume ends 6% smaller than in the measured structure from which it began. The calculation leaves out thermal and zero-point expansion."]}, "run_times": {"this_property": ["r²SCAN+rVV10 single point with band energies, 5 runs (102 atoms, 48 k-points, spin-polarised): from 79 s (bands at 38 k-points) to 7.3 min (bands at 320 k-points) on 16 vCPUs (AMD EPYC), summing to 23 min.", "BoltzTraP2, band interpolation and Boltzmann transport (102 atoms, 10 bands, 383 irreducible k-points): 6 s on 4 vCPUs (Intel Xeon).", "Together these used 6.1 vCPU-hours."]}}